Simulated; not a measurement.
{"formula": "YPdCu", "space_group": "C2/m", "property": "relaxed structure and formation energy", "method": {"name": "r²SCAN", "program": "dft", "known_error": "On alloys and other crystals with few anions or none in our tests, it missed measured formation enthalpies by 0.05 eV per atom and volumes by 1.5% on average. Its competing phases and elements may have used any of our builds. Put on one zero, their energies agreed within 0.13 meV per atom in nine of ten, but about one magnetic run in fifty ended in another state."}, "notes": ["A learned potential took the relaxation's first steps, and DFT finished it. No distortion of lower symmetry was looked for, except any that an order of spins or orbitals brings, so the crystal may be unstable against one.", "The hull is built from a list of measured and predicted phases of these elements, in the same method. Most of those were relaxed by a learned potential and then loosely by DFT, which in a few left the potential's cell as it was.", "In our tests the cohesive energies of 22 transition metals missed by 0.4 eV per atom on average, and a compound carries its elements' errors in proportion.", "The states at the Fermi level are averaged over about 0.1 eV.", "The formation energy is relative to hcp Y (ferromagnetic in r²SCAN, unlike the real metal; the moments lower that metal by about 40 meV per Y atom), fcc Pd (ferromagnetic in r²SCAN, unlike the real metal; the moments lower that metal by about 10 meV per Pd atom) and fcc Cu.", "Our list of phases has no other structure of this formula, so none was compared."], "values": {"formation_energy_eV_per_atom": -0.594, "energy_above_hull_meV_per_atom": 42, "cohesive_energy_eV_per_atom": 4.63, "band_gap_eV": 0.0, "states_at_fermi_level_per_eV_per_atom": 0.46, "unenhanced_sommerfeld_coefficient_mJ_per_K2_per_mol_of_atoms": 1.08, "density_g_per_cm3": 7.69, "volume_Å3_per_atom": 18.63, "magnetic_order": "none", "dimensions_of_bonding": 3, "is_polar": false, "nearest_neighbours_Å": {"Cu–Cu": 2.42, "Pd–Cu": 2.52, "Y–Cu": 2.97}, "neighbours": {"Y": "6 Cu at 2.97 to 3.32 Å, 6 Pd at 3.00 to 3.20 Å and 2 Y at 3.47 and 3.53 Å", "Pd": "3 Cu (2 at 2.52 and 1 at 2.72 Å), 1 Pd at 2.74 Å and 6 Y at 3.00 to 3.20 Å", "Cu": "1 Cu at 2.42 Å, 3 Pd (2 at 2.52 and 1 at 2.72 Å) and 6 Y at 2.97 to 3.32 Å"}, "lowest_mixture_of_other_formulas": [{"formula": "Y3Pd4", "space_group": "R-3", "share_of_atoms": 0.467, "formation_energy_eV_per_atom": -0.933, "structure_is_from": "the Materials Project"}, {"formula": "YCu5", "space_group": "P6/mmm", "share_of_atoms": 0.4, "formation_energy_eV_per_atom": -0.194, "structure_is_from": "the Materials Project"}, {"formula": "YPd", "space_group": "Cmcm", "share_of_atoms": 0.133, "formation_energy_eV_per_atom": -0.921, "structure_is_from": "the Materials Project"}], "energy_above_that_mixture_meV_per_atom": 42}, "structure": {"cell": {"a": 10.252, "b": 4.25, "c": 6.849, "beta": 131.49}, "sites": [["Y", "4i", 0.0469, 0, 0.2989], ["Pd", "4i", 0.329, 0, 0.2747], ["Cu", "4i", 0.3484, 0, 0.8977]], "relaxed_in": "r²SCAN", "before_relaxation": {"source": "a calculated one from the Alexandria database", "space_group": "C2/m", "cell": {"a": 10.358, "b": 4.27, "c": 6.901, "beta": 131.24}, "sites": [["Y", "4i", 0.0466, 0, 0.2988], ["Pd", "4i", 0.3299, 0, 0.279], ["Cu", "4i", 0.3484, 0, 0.8973]]}}, "notes_on_the_results": {"notes": ["No lower state came from starting with parallel or opposed spins."]}, "run_times": {"relaxation_and_ground_state": ["The learned potential PET-MAD, first guess at the structure, which DFT may not use (6 atoms): 16 s on 4 vCPUs (Intel Xeon).", "r²SCAN single point, 9 runs (6 atoms): from 10 s (96 k-points, spin-polarised) to 34 s (768 k-points) on 4 vCPUs, summing to 2.8 min.", "r²SCAN single point, 4 runs (12 atoms, spin-polarised, light settings): from 15 s (150 k-points) to 26 s (160 k-points) on 16 vCPUs, summing to 73 s.", "r²SCAN relaxation, 2 runs (6 atoms, 6 steps): 11 s (360 k-points) and 17 s (768 k-points) on 16 vCPUs (AMD EPYC).", "r²SCAN single point with band energies (6 atoms, 400 k-points, bands at 554 k-points): 10 s on 16 vCPUs (AMD EPYC).", "Together these used 42 vCPU-minutes."]}}